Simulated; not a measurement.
{"formula": "Rb3LaBi2S6", "space_group": "C2/m", "property": "effective masses", "method": {"name": "r²SCAN+rVV10 without spin–orbit coupling or phonons, as the bare bands' conductivity masses, averaged over each edge's carriers at 300 K", "program": "The DFT code and BoltzTraP2 26.3.1", "known_error": "Without spin–orbit coupling, masses in compounds of Tl, Pb, Bi, Po or At can be far off, and in our tests on two lead chalcogenides were about four times the measured ones or more."}, "notes": ["A carrier's mass is the harmonic mean over directions.", "The distance to the next band is the least at one k-point, among the states within 0.1 eV of the edge.", "Spin–orbit coupling on its heavy atoms can change the masses markedly.", "Coordinates of k are in the reciprocal axes of the conventional cell.", "The remaining notes are on the crystal's structure and ground state.", "Without spin–orbit coupling, the gap in r²SCAN+rVV10 of a compound of Pb, Bi or Po can be far wider than the real one, as it is in PbTe and Bi₂Te₃.", "With spin–orbit coupling a gap in r²SCAN+rVV10 is usually too narrow, so it needn't be nearer the real one than the gap without."], "structure": {"cell": {"a": 7.254, "b": 12.572, "c": 8.007, "beta": 107.61}, "sites": [["Rb", "2a", 0, 0, 0], ["Rb", "4g", 0, 0.333, 0], ["La", "2d", 0, 0.5, 0.5], ["Bi", "4h", 0, 0.1666, 0.5], ["S", "4i", 0.2289, 0, 0.7024], ["S", "8j", 0.2366, 0.3307, 0.7023]], "relaxed_in": "r²SCAN+rVV10", "starting_structure": "a calculated one from the Alexandria database"}, "values": {"electron_mass_mₑ": 0.87, "electron_masses_by_direction_mₑ": {"at 3° from a": 0.57, "along b": 0.64, "at 3° from the normal to the ab plane": 6.2}, "electron_density_of_states_mass_mₑ": 1.2, "effective_density_of_conduction_states_at_300_K_per_cm3": 3.2e+19, "conduction_bottom_at": "zone-boundary point k = (0, 0, 0.5)", "distance_to_the_next_conduction_band_eV": 0.79, "hole_mass_mₑ": 1.9, "hole_masses_by_direction_mₑ": {"at 2° from a": 1.2, "along b": 1.3, "at 2° from the normal to the ab plane": 27}, "hole_density_of_states_mass_mₑ": 4.1, "effective_density_of_valence_states_at_300_K_per_cm3": 2.1e+20, "valence_top_at": "near k = (0.05, 0, −0.26)", "distance_to_the_next_valence_band_eV": 0.17}, "ground_state": {"method": "r²SCAN+rVV10", "program": "dft", "energy_above_hull_meV_per_atom": 0, "magnetic_order": "none"}, "notes_on_the_results": {"notes": ["The valence band comes within 0.02 eV of its top at the zone-boundary point k = (0, 0, 0.5) too."]}, "run_times": {"this_property": ["r²SCAN+rVV10 single point with band energies, 5 runs (12 atoms, 30 k-points): from 8 s (bands at 55 k-points) to 33 s (bands at 275 k-points) on 16 vCPUs, summing to 78 s.", "r²SCAN+rVV10 single point with band energies (12 atoms, 30 k-points, bands at 1 k-point): 11 s on 4 vCPUs (Intel Xeon).", "BoltzTraP2, band interpolation and Boltzmann transport (12 atoms, 4 bands, 564 irreducible k-points): 5 s on 4 vCPUs (AMD EPYC).", "Together these used 22 vCPU-minutes."]}}